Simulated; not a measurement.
{"material": "amorphous SiO₂/largely crystalline HfO₂ with an oxide layer of 75% Ac and 25% Y", "family": "dipole layers between amorphous silica and largely crystalline hafnia", "design": {"dopant": "Y", "codopant": "Ac", "share": 75}, "added_cations_1e14_per_cm2": {"Ac": 5.44, "Y": 1.81}, "method": "Learned potentials made this structure. NEP89 quenched the two films, and PET-MAD relaxed them, and then, with every mass set to 25 u, melted the middle of the stack at 5000 K, held it at 3200 K for 4.5 ps, cooled it to 1400 K in 9 ps and then to 100 K, and relaxed it. r²SCAN at 500 eV (PAW, Γ point, dipole correction) then relaxed it for up to 12 steps, towards 0.12 eV/Å. Atoms tagged 0 stayed where the potentials put them, and those tagged 2 moved as one body. The undoped stacks' and crystalline oxides' values were calculated beforehand in the DFT code, with the same PAW files. A threshold shift is the vacuum step of a blank, which is the same stack with a layer of HfO₂, less this stack's.", "check_against_measurements": "This method missed its check: for six elements, differences between mean shifts were 0.32 V off, where 0.25 was allowed and predicting no change gives 0.44. That supports a large change's direction, and not its size. The other quantities are unchecked. No measured shift was compared for Ac. Measured with Y alone, in other stacks: −0.14 V for 0.1 nm of its oxide, and −0.22 V for 0.7 nm (Zheng et al., IEEE Transactions on Electron Devices, 2022).", "limits": "There is no silicon channel, gate metal or fixed charge, and the layer was put at the interface by hand. The potentials have no explicit long-range electrostatics. PET-MAD's energies favour large dipoles more than r²SCAN's do, so it probably exaggerates differences between layers. The slab's free faces can set its gap. The melt's height is fixed by an assumed volume for each oxide, which the added thickness mostly repeats.", "note": "This is one small glass. Its step scatters from glass to glass by 0.6 to 1.2 V, depending on the layer, so only the mean of many is a prediction. A state's shares are as the DFT code divides it among the atoms, and another division would give other shares.", "zero_of_the_shifts": "The blank only adds HfO₂ to HfO₂, which should shift nothing, yet its vacuum step lies 0.26 ± 0.05 V from that of the stack with no layer, for an unknown cause. So the zero of these shifts is unsure by about that much, and those from the blank were mostly more negative than the measured ones.", "threshold_shift_of_all_cells_V": {"mean": -0.555, "standard_error": 0.07, "cells": 128, "mean_from_the_stack_with_no_layer": -0.291}, "r2SCAN": {"vacuum_step_hafnia_less_silica_eV": -1.489, "slab_gap_eV": 3.885, "highest_filled_state_shares": {"Si": 0.01, "O": 0.95, "Hf": 0.03, "Ac": 0.02, "Y": 0.0}, "lowest_empty_state_shares": {"Si": 0.0, "O": 0.42, "Hf": 0.57, "Ac": 0.01, "Y": 0.0}, "threshold_shift_V": 0.638, "largest_force_left_eV_per_angstrom": 0.207, "dopants": {"Ac": {"effective_coordination_number": 5.23, "oxygen_bond_angstrom": 2.541, "share_of_its_oxygens_on_Si": 0.46, "share_of_its_oxygens_on_Hf": 0.57}, "Y": {"effective_coordination_number": 4.91, "oxygen_bond_angstrom": 2.225, "share_of_its_oxygens_on_Si": 0.8, "share_of_its_oxygens_on_Hf": 0.3}}, "Si_O_Si_bridges": 40, "oxygens_on_one_Si": 16, "O_O_bonds": 0}, "structure_from_the_learned_potentials": {"cell_angstrom": [10.5, 10.5, 30.0], "elements": "Si O Si O O O O O O Si O O O O Si Si O Si O Si O O O O Si O Si Si O O Si O O Si Si Si O O O Si O Si O O O Si Si Si Si O O O O O O O O O O O Si Si O O Si O O Si O O O O O O O Hf Hf O O Hf O O O Hf O O Hf O Hf O O Hf O Hf O O Hf Hf O O Hf O O Hf O O O O Hf Hf Hf O O O O O Hf O Hf O O O O O O O O Hf Hf O O O Hf Hf Hf O O O O O O Hf Hf O O Ac O O Ac O O O O Y O Ac O Ac O O Y O Ac Ac", "tags": "00010100001101010001111001111001111101100101001000011001000111011110001111212111112121212121211111221211212122221112212222211211122122121222122211111111111111111111", "positions_angstrom": [[9.522, 5.212, 6.603], [1.116, 10.161, 7.814], [8.882, 2.516, 6.596], [4.192, 8.382, 10.141], [2.77, 6.05, 5.771], [7.812, 3.876, 12.52], [8.828, 3.955, 5.819], [6.67, 3.954, 9.169], [2.35, 8.626, 5.888], [1.227, 9.735, 6.224], [7.612, 9.71, 14.164], [9.014, 4.35, 10.31], [7.623, 1.512, 6.329], [0.22, 6.524, 10.136], [9.323, 7.994, 6.543], [3.346, 4.527, 9.37], [2.025, 3.406, 5.508], [4.542, 7.228, 9.054], [2.175, 1.933, 7.559], [10.353, 1.135, 11.284], [8.813, 0.729, 10.894], [0.615, 1.408, 9.834], [3.173, 9.83, 11.936], [5.944, 7.46, 8.235], [6.15, 8.318, 6.855], [0.71, 0.493, 12.44], [8.242, 8.788, 15.324], [0.083, 8.017, 9.524], [2.949, 0.269, 9.524], [8.635, 5.38, 7.971], [1.447, 2.0, 6.102], [4.834, 9.605, 13.889], [6.116, 2.254, 11.099], [3.251, 9.787, 13.571], [9.266, 3.962, 11.822], [1.13, 5.748, 11.21], [1.71, 0.561, 5.381], [4.169, 3.164, 9.68], [2.922, 0.78, 14.271], [3.375, 7.465, 6.339], [9.518, 6.581, 5.76], [6.352, 3.022, 12.561], [7.717, 8.217, 6.435], [4.358, 5.762, 9.688], [3.365, 7.484, 7.964], [2.111, 4.739, 6.484], [2.92, 9.382, 10.399], [8.258, 4.146, 8.946], [6.875, 0.624, 7.495], [3.033, 4.495, 7.78], [9.944, 7.774, 8.049], [5.351, 4.113, 13.123], [10.447, 5.027, 12.251], [5.924, 9.937, 6.948], [8.842, 2.826, 8.194], [9.425, 8.906, 10.202], [4.935, 7.755, 5.884], [0.576, 4.932, 6.983], [10.242, 9.147, 5.854], [1.51, 8.67, 9.993], [8.257, 9.998, 9.923], [5.718, 2.698, 9.569], [5.98, 1.523, 8.488], [6.878, 9.542, 10.562], [6.481, 3.771, 17.64], [10.134, 2.627, 11.981], [8.528, 7.277, 14.852], [1.67, 0.915, 8.711], [10.326, 1.927, 6.224], [8.086, 10.448, 8.34], [2.048, 4.615, 10.399], [10.332, 6.485, 18.983], [2.495, 5.409, 20.255], [3.035, 2.815, 19.032], [1.446, 4.672, 24.615], [9.76, 7.842, 20.495], [8.451, 6.117, 23.084], [4.674, 9.873, 17.323], [8.383, 1.27, 21.001], [9.546, 4.682, 19.077], [9.859, 1.362, 18.526], [7.24, 9.026, 16.658], [6.694, 2.281, 22.609], [9.52, 3.006, 16.226], [1.439, 2.228, 24.552], [1.699, 9.87, 17.448], [3.195, 3.524, 24.191], [0.235, 3.66, 20.236], [6.696, 3.531, 24.195], [6.499, 7.591, 19.299], [4.949, 9.922, 24.611], [10.269, 1.787, 20.428], [10.193, 7.524, 22.594], [3.285, 7.342, 20.38], [0.213, 4.064, 17.51], [8.49, 6.223, 20.846], [6.653, 2.202, 20.372], [3.27, 3.663, 20.754], [6.699, 10.251, 22.798], [8.452, 9.929, 24.609], [5.377, 8.031, 17.572], [3.199, 4.995, 22.799], [0.524, 2.013, 15.295], [6.489, 9.343, 20.575], [10.195, 10.25, 22.788], [5.224, 3.736, 20.746], [3.194, 2.274, 22.603], [9.133, 4.345, 14.9], [4.949, 0.865, 23.089], [10.199, 8.778, 24.177], [1.447, 0.862, 23.076], [10.188, 2.278, 22.597], [1.472, 0.932, 20.921], [5.904, 3.587, 16.138], [6.13, 2.375, 18.399], [8.447, 2.236, 24.561], [4.949, 6.113, 23.088], [9.831, 8.96, 18.718], [3.2, 8.776, 24.181], [6.709, 7.529, 22.602], [3.202, 7.522, 22.599], [3.201, 10.247, 22.791], [4.943, 4.674, 24.619], [3.343, 7.395, 18.335], [8.373, 9.033, 21.057], [1.448, 7.481, 24.547], [5.251, 0.806, 20.93], [8.68, 10.394, 17.822], [1.139, 8.083, 18.092], [8.458, 7.485, 24.56], [6.698, 5.002, 22.806], [1.421, 8.186, 20.223], [8.447, 0.869, 23.083], [1.448, 6.108, 23.08], [6.545, 5.6, 20.199], [4.942, 2.231, 24.565], [4.455, 8.961, 20.285], [4.954, 7.482, 24.558], [8.448, 4.679, 24.616], [10.198, 4.995, 22.795], [4.897, 6.275, 21.062], [6.704, 8.779, 24.187], [10.194, 3.525, 24.187], [1.45, 9.922, 24.602], [5.832, 5.08, 18.384], [5.903, 0.847, 15.771], [6.472, 1.721, 13.511], [8.207, 1.373, 16.41], [6.802, 5.422, 14.74], [7.8, 3.919, 20.072], [1.913, 6.532, 12.32], [9.632, 9.44, 15.967], [7.074, 10.455, 19.05], [6.392, 10.25, 12.485], [2.009, 4.577, 14.984], [0.619, 6.507, 14.381], [5.411, 6.824, 16.092], [1.855, 2.784, 13.463], [8.107, 4.112, 17.527], [2.131, 8.826, 14.264], [1.065, 10.399, 15.41], [1.288, 6.812, 16.621], [3.273, 0.346, 19.168], [2.524, 4.816, 17.278]]}, "structure_after_r2SCAN": {"cell_angstrom": [10.5, 10.5, 30.0], "elements": "Si O Si O O O O O O Si O O O O Si Si O Si O Si O O O O Si O Si Si O O Si O O Si Si Si O O O Si O Si O O O Si Si Si Si O O O O O O O O O O O Si Si O O Si O O Si O O O O O O O Hf Hf O O Hf O O O Hf O O Hf O Hf O O Hf O Hf O O Hf Hf O O Hf O O Hf O O O O Hf Hf Hf O O O O O Hf O Hf O O O O O O O O Hf Hf O O O Hf Hf Hf O O O O O O Hf Hf O O Ac O O Ac O O O O Y O Ac O Ac O O Y O Ac Ac", "tags": "00010100001101010001111001111001111101100101001000011001000111011110001111212111112121212121211111221211212122221112212222211211122122121222122211111111111111111111", "positions_angstrom": [[9.522, 5.212, 6.603], [1.116, 10.161, 7.814], [8.882, 2.516, 6.596], [4.226, 8.388, 10.124], [2.77, 6.05, 5.771], [7.776, 4.052, 12.397], [8.828, 3.955, 5.819], [6.67, 3.954, 9.169], [2.35, 8.626, 5.888], [1.227, 9.735, 6.224], [7.886, 9.951, 14.007], [9.071, 4.306, 10.288], [7.623, 1.512, 6.329], [0.314, 6.538, 10.02], [9.323, 7.994, 6.543], [3.374, 4.512, 9.351], [2.025, 3.406, 5.508], [4.542, 7.228, 9.054], [2.175, 1.933, 7.559], [10.322, 1.133, 11.361], [8.787, 0.755, 10.87], [0.67, 1.337, 9.919], [3.27, 9.987, 11.822], [5.944, 7.46, 8.235], [6.15, 8.318, 6.855], [0.472, 0.296, 12.525], [8.473, 9.024, 15.176], [0.149, 8.058, 9.493], [3.013, 0.274, 9.406], [8.635, 5.38, 7.971], [1.447, 2.0, 6.102], [5.047, 9.829, 13.745], [6.161, 2.227, 11.064], [3.472, 10.019, 13.449], [9.332, 4.004, 11.843], [1.186, 5.75, 11.108], [1.71, 0.561, 5.381], [4.191, 3.153, 9.67], [3.116, 1.056, 13.968], [3.375, 7.465, 6.339], [9.518, 6.581, 5.76], [6.376, 3.125, 12.462], [7.717, 8.217, 6.435], [4.368, 5.756, 9.675], [3.365, 7.484, 7.964], [2.111, 4.739, 6.484], [2.989, 9.432, 10.346], [8.258, 4.146, 8.946], [6.875, 0.624, 7.495], [3.033, 4.495, 7.78], [9.944, 7.774, 8.049], [5.182, 4.079, 12.888], [10.537, 5.089, 12.151], [5.924, 9.937, 6.948], [8.842, 2.826, 8.194], [9.506, 8.947, 10.185], [4.935, 7.755, 5.884], [0.576, 4.932, 6.983], [10.242, 9.147, 5.854], [1.568, 8.711, 9.976], [8.292, 9.988, 9.911], [5.735, 2.691, 9.557], [5.98, 1.523, 8.488], [6.934, 9.479, 10.538], [6.735, 4.132, 17.392], [10.146, 2.634, 12.018], [8.701, 7.499, 14.717], [1.67, 0.915, 8.711], [10.326, 1.927, 6.224], [8.086, 10.448, 8.34], [2.069, 4.547, 10.35], [10.51, 6.839, 18.702], [2.875, 5.733, 19.945], [3.412, 3.148, 18.782], [1.741, 5.04, 24.38], [10.04, 8.168, 20.245], [8.746, 6.485, 22.85], [4.931, 10.184, 17.136], [8.67, 1.647, 20.782], [9.862, 5.006, 18.664], [10.161, 1.708, 18.351], [7.483, 9.306, 16.492], [6.989, 2.65, 22.374], [9.864, 3.345, 15.846], [1.734, 2.597, 24.317], [1.889, 10.219, 17.098], [3.49, 3.893, 23.956], [0.518, 4.065, 19.945], [6.991, 3.9, 23.961], [6.811, 7.918, 19.072], [5.244, 10.291, 24.377], [10.551, 2.211, 20.213], [10.488, 7.892, 22.359], [3.586, 7.694, 20.123], [0.497, 4.399, 17.154], [8.746, 6.594, 20.697], [6.959, 2.577, 20.116], [3.584, 3.984, 20.494], [6.994, 10.619, 22.563], [8.747, 10.297, 24.374], [5.668, 8.358, 17.357], [3.494, 5.364, 22.565], [0.852, 2.446, 14.896], [6.801, 9.731, 20.307], [10.491, 10.619, 22.553], [5.539, 4.078, 20.542], [3.489, 2.642, 22.369], [9.318, 4.621, 14.509], [5.244, 1.234, 22.854], [10.494, 9.146, 23.943], [1.742, 1.231, 22.842], [10.483, 2.646, 22.363], [1.758, 1.356, 20.707], [6.013, 3.938, 15.946], [6.478, 2.703, 18.13], [8.742, 2.604, 24.326], [5.244, 6.482, 22.853], [10.135, 9.32, 18.535], [3.495, 9.145, 23.947], [7.004, 7.898, 22.368], [3.498, 7.891, 22.364], [3.496, 10.615, 22.556], [5.238, 5.043, 24.385], [3.638, 7.75, 18.092], [8.664, 9.377, 20.839], [1.744, 7.849, 24.312], [5.585, 1.154, 20.687], [9.066, 10.732, 17.59], [1.41, 8.468, 17.792], [8.754, 7.854, 24.325], [6.993, 5.37, 22.571], [1.717, 8.508, 19.957], [8.742, 1.238, 22.848], [1.743, 6.477, 22.846], [6.859, 5.968, 19.978], [5.237, 2.6, 24.33], [4.761, 9.301, 20.016], [5.249, 7.85, 24.323], [8.743, 5.048, 24.381], [10.493, 5.364, 22.56], [5.203, 6.64, 20.836], [6.999, 9.147, 23.953], [10.489, 3.894, 23.952], [1.745, 10.291, 24.367], [6.08, 5.402, 18.191], [6.239, 1.159, 15.736], [6.656, 1.917, 13.469], [8.642, 1.671, 16.136], [7.005, 5.702, 14.516], [8.11, 4.279, 19.731], [2.093, 6.51, 12.137], [9.889, 9.627, 15.792], [7.435, 10.802, 18.777], [6.612, 10.455, 12.398], [2.444, 4.983, 14.801], [0.828, 6.831, 14.233], [5.594, 7.078, 15.933], [2.563, 3.345, 13.238], [8.329, 4.497, 17.134], [2.346, 9.079, 14.143], [1.067, 10.79, 14.81], [1.57, 7.108, 16.427], [3.462, 0.657, 18.867], [3.107, 5.302, 17.044]]}, "run_times": ["melt and quench of 2 cells with the learned potential PET-MAD, 64 runs (164 atoms): 2,298 to 8,428 s each on 4 vCPUs (AMD EPYC, Intel Xeon).", "r²SCAN relaxation, 128 runs (164 atoms): 363 to 3,059 s each on 16 vCPUs (AMD EPYC, Intel Xeon).", "HSE06 single point, 4 runs (164 atoms): 1,008 to 1,417 s each on 16 vCPUs (AMD EPYC, Intel Xeon)."]}